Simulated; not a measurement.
{"formula": "Co2Rh5Pt5", "space_group": "C2/m", "property": "Bader charges", "method": {"name": "r²SCAN, with Bader's analysis of the density", "program": "our DFT code", "known_error": "In our tests on over 100 crystals, our DFT code's and VASP's mean charges of an element differed by 0.01 e in the median, and by about 0.3 e at most, in perchlorates, where our DFT code's match a calculation with all the electrons."}, "notes": ["Sites are numbered by element in the order of the structure's list, and are given only where an element's atoms differ by 0.05 e or more.", "A Bader charge is not an oxidation state: in a salt it's usually smaller, and in an alloy it also counts how the atoms share the space.", "Our own script averages the atoms' charges, and gives any maximum of the density on a bond between two like atoms of a non-metal or metalloid to those atoms.", "Electrons between the atoms, as in an electride, count as an atom's unless the density has a maximum there.", "The values leave out spin–orbit coupling.", "The remaining notes are on the crystal's structure and ground state.", "r²SCAN puts the magnetic metals Cr, Fe and Co too low in energy beside many of their compounds, so one that has been made can seem unstable, most of all where that element is among its competing phases.", "r²SCAN can give a metal moments that are too large, or that the real one lacks, and can choose the wrong order."], "values": {"mean_charges_e": {"Co": 0.66, "Rh": 0.08, "Pt": -0.34}, "charges_of_unlike_sites_e": {"Rh1": 0.11, "Rh2": 0.06, "Rh3": 0.08, "Pt1": -0.4, "Pt2": -0.33, "Pt3": -0.32}, "mean_basin_volumes_Å3": {"Co": 9.9, "Rh": 13.8, "Pt": 16.1}}, "structure": {"cell": {"a": 11.429, "b": 3.841, "c": 8.592, "beta": 116.05}, "sites": [["Co", "4i", 0.0843, 0, 0.7507], ["Rh", "2a", 0, 0, 0], ["Rh", "4i", 0.1675, 0, 0.5029], ["Rh", "4i", 0.2565, 0, 0.255], ["Pt", "2d", 0, 0.5, 0.5], ["Pt", "4i", 0.3324, 0, -0.0015], ["Pt", "4i", 0.4194, 0, 0.7485]], "relaxed_in": "r²SCAN", "starting_structure": "a calculated one from the Alexandria database"}, "ground_state": {"method": "r²SCAN", "program": "our DFT code", "energy_above_hull_meV_per_atom": 25, "magnetic_order": "ferromagnetic"}, "run_times": {"this_property": ["Our DFT code, r²SCAN single point with Bader charges (12 atoms, 525 k-points, spin-polarised): 97 s on 16 vCPUs (AMD EPYC)."]}}